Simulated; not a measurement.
{"title": "The residual resistivity of amorphous TiSi2", "composition, at.%": {"Ti": 33.3, "Si": 66.7}, "the perfect crystal": "TiSi2 (C54), Fddd (70)", "series": ["The residual resistivity of amorphous Ti–Si", "The residual resistivity of TiSi2 (C54) as it loses its order", "The residual resistivity of amorphous silicides"], "method": "The Kubo–Greenwood formula, summed by our own script on the levels and velocities of plane-wave PAW DFT in VASP 6.6.1, in r²SCAN, PBEsol and LDA, all on structures that PBEsol relaxed at 400 eV on 2×2×2 k-points. Each method has one self-consistent run on each cell, on 8 other inequivalent k-points, at 400 eV, with a Gaussian smearing of 0.1 eV and the PBE PAW datasets Si and Ti_pv. The runs have no spin, and no moments were tried. A periodic cell conducts perfectly by itself, so each one's conductivity, as a mean over directions, was summed with an added scattering rate η of 0.1 to 0.5 eV (a Lorentzian's half width), and fitted to 1/(ρ + aη) + cη. The result is the cells' mean ρ, and the extrapolation is our own. The atoms are at rest, so it leaves out phonons, as well as grain boundaries, surfaces, spin–orbit coupling and localisation beyond the cell.", "structures found by": "Three glasses of 141 atoms in a cube were quenched on the learned potential PET-MAD-XS, which has no spin, with every mass set to 40 u. Each random packing was held at 3200 K for 4 ps, cooled to 960 K at a fixed volume, in 20 ps, and then further at zero pressure. The learned potential PET-MAD relaxed its atoms, and PBEsol then relaxed those and its volume. That is a far faster quench than any real one, and a deposited film may be less dense, differently ordered, partly crystalline or of several phases.", "our tests": "We haven't tested the size of the glass's cell, or the speed of its quench.", "lab check": "This method missed its lab check on glasses. r²SCAN (or PBEsol, for one with moments) was off by a factor of 1.5 on average, where our limit for passing is 1.35, against the measured resistivities of 14 amorphous alloys of transition metals with Si, Al or N. It was too low for 12 of them, and sevenfold too low for the richest in Si. It also put two of Ti with Si in the wrong order, among three pairs that differ only in composition. All were of two elements, only one had N, and none had Cu, Ru, Rh, Ir, B, C, O or two transition metals.", "doubts": ["In our lab check, glasses with 65% of Si or more came out too low, by up to sevenfold."], "results": {"r²SCAN": {"the residual resistivity, in µΩ·cm": 180, "the same from each cell alone, µΩ·cm": [177, 174, 188], "the same from η of 0.2 to 0.6 eV, µΩ·cm": 176, "states at the Fermi level, per eV and atom": 0.46, "the perfect crystal's states there": 0.36, "energy over the perfect crystal, eV per atom": 0.266}, "PBEsol": {"the residual resistivity, in µΩ·cm": 174, "the same from each cell alone, µΩ·cm": [172, 171, 179], "the same from η of 0.2 to 0.6 eV, µΩ·cm": 171, "states at the Fermi level, per eV and atom": 0.51, "the perfect crystal's states there": 0.39, "energy over the perfect crystal, eV per atom": 0.282}, "LDA": {"the residual resistivity, in µΩ·cm": 175, "the same from each cell alone, µΩ·cm": [173, 172, 180], "the same from η of 0.2 to 0.6 eV, µΩ·cm": 172, "states at the Fermi level, per eV and atom": 0.51, "the perfect crystal's states there": 0.4, "energy over the perfect crystal, eV per atom": 0.284}}, "the methods' range, as % of their mean": 3, "each element's rough share of the states at the Fermi level within the atoms' spheres, in r²SCAN, %": {"Ti": 82, "Si": 18}, "the relaxed cells, in PBEsol": {"density, g/cm³": 3.93, "the perfect crystal's density, g/cm³": 4.18, "swelling over the perfect crystal with as many atoms, % by volume (unsure by 0.5 points or more)": 6.3, "shortest and typical distance from an atom of the first element to the nearest of the second, Å": {"Ti–Ti": [2.66, 2.95], "Ti–Si": [2.4, 2.52], "Si–Si": [2.29, 2.41]}}, "the first cell": {"vectors, Å": [[12.709, 0.0, 0.0], [0.0, 12.709, 0.0], [0.0, 0.0, 12.709]], "atoms, Å": [["Si", 4.95, 4.09, 5.59], ["Si", 6.05, 2.33, 8.74], ["Si", 2.18, 10.94, 11.54], ["Si", 9.74, 5.38, 11.68], ["Si", 9.66, 12.32, 11.19], ["Si", 1.0, 10.99, 4.09], ["Si", 5.91, 6.4, 5.87], ["Si", 12.29, 3.94, 12.19], ["Si", 9.68, 5.38, 4.09], ["Si", 4.49, 11.44, 6.33], ["Si", 12.42, 9.76, 10.99], ["Si", 1.24, 5.44, 6.43], ["Si", 3.88, 7.78, 5.16], ["Si", 9.37, 2.91, 10.79], ["Si", 11.07, 9.31, 1.44], ["Si", 3.75, 4.23, 10.34], ["Si", 2.96, 5.61, 4.69], ["Si", 5.62, 9.52, 1.86], ["Si", 6.24, 12.63, 8.48], ["Si", 5.67, 10.64, 4.08], ["Si", 12.66, 12.0, 12.18], ["Si", 3.55, 3.55, 3.46], ["Si", 9.9, 9.8, 11.14], ["Si", 0.72, 6.1, 3.77], ["Si", 2.17, 1.6, 7.88], ["Si", 7.48, 5.3, 10.54], ["Si", 7.91, 5.27, 6.46], ["Si", 4.98, 11.47, 10.19], ["Si", 9.4, 7.1, 6.79], ["Si", 0.77, 8.12, 6.04], ["Si", 0.86, 9.43, 0.68], ["Si", 11.92, 9.01, 8.56], ["Si", 4.79, 7.94, 8.22], ["Si", 6.18, 7.28, 0.14], ["Si", 11.47, 6.74, 5.27], ["Si", 3.63, 9.54, 9.58], ["Si", 5.83, 0.54, 4.33], ["Si", 8.31, 3.42, 2.47], ["Si", 3.27, 10.54, 4.22], ["Si", 4.12, 12.25, 12.26], ["Si", 3.52, 1.02, 4.42], ["Si", 0.34, 10.51, 6.7], ["Si", 5.58, 6.15, 2.21], ["Si", 10.69, 11.1, 7.58], ["Si", 2.19, 11.03, 1.84], ["Si", 6.45, 8.68, 10.16], ["Si", 3.52, 7.41, 0.16], ["Si", 12.59, 3.66, 7.34], ["Si", 5.57, 9.21, 6.02], ["Si", 1.69, 2.95, 11.17], ["Si", 4.02, 7.95, 2.76], ["Si", 8.52, 7.57, 10.76], ["Si", 9.62, 6.14, 9.01], ["Si", 10.69, 3.01, 3.17], ["Si", 4.2, 4.97, 12.69], ["Si", 0.99, 7.19, 1.53], ["Si", 9.23, 11.11, 5.27], ["Si", 8.62, 0.81, 4.5], ["Si", 9.02, 8.31, 4.4], ["Si", 10.03, 11.69, 3.08], ["Si", 0.42, 6.27, 9.86], ["Si", 8.42, 11.4, 8.33], ["Si", 6.56, 2.77, 4.25], ["Si", 7.48, 9.27, 12.43], ["Si", 5.83, 4.79, 8.73], ["Si", 2.8, 6.46, 9.58], ["Si", 4.02, 2.43, 12.35], ["Si", 11.64, 11.72, 9.86], ["Si", 1.13, 3.24, 3.46], ["Si", 7.99, 9.29, 6.44], ["Si", 8.63, 0.84, 1.43], ["Si", 3.93, 3.38, 7.86], ["Si", 12.65, 1.98, 1.02], ["Si", 7.48, 2.5, 0.14], ["Si", 8.08, 9.27, 2.24], ["Si", 10.74, 0.31, 0.54], ["Si", 11.65, 0.91, 3.11], ["Si", 8.29, 6.83, 2.52], ["Si", 10.34, 4.53, 7.17], ["Si", 1.44, 0.18, 10.03], ["Si", 1.46, 8.05, 8.39], ["Si", 6.21, 1.19, 1.92], ["Si", 0.5, 1.52, 5.18], ["Si", 11.09, 1.99, 5.96], ["Si", 10.02, 5.33, 1.47], ["Si", 3.7, 1.55, 1.89], ["Si", 0.23, 2.35, 9.26], ["Si", 3.26, 12.03, 8.42], ["Si", 7.25, 1.86, 6.7], ["Si", 6.59, 11.67, 0.39], ["Si", 6.36, 0.75, 11.29], ["Si", 11.93, 9.52, 3.76], ["Si", 10.54, 2.09, 8.69], ["Si", 11.79, 6.65, 0.27], ["Ti", 4.68, 1.22, 6.72], ["Ti", 4.89, 9.6, 12.07], ["Ti", 2.51, 3.14, 5.76], ["Ti", 11.96, 4.27, 5.02], ["Ti", 4.55, 11.92, 2.08], ["Ti", 11.64, 11.99, 5.15], ["Ti", 3.0, 9.46, 6.84], ["Ti", 6.97, 11.88, 6.08], ["Ti", 8.27, 1.03, 9.53], ["Ti", 8.97, 3.25, 5.23], ["Ti", 1.9, 8.43, 11.17], ["Ti", 12.43, 4.64, 1.9], ["Ti", 12.48, 0.3, 7.88], ["Ti", 7.17, 6.88, 8.4], ["Ti", 10.1, 2.9, 0.59], ["Ti", 5.03, 6.52, 10.69], ["Ti", 3.75, 5.89, 7.17], ["Ti", 6.15, 10.11, 8.17], ["Ti", 9.17, 10.95, 0.69], ["Ti", 7.47, 11.12, 10.7], ["Ti", 5.99, 3.33, 11.07], ["Ti", 9.31, 8.88, 8.65], ["Ti", 6.42, 8.1, 3.95], ["Ti", 1.51, 0.58, 2.97], ["Ti", 2.91, 5.73, 2.13], ["Ti", 7.09, 5.15, 3.95], ["Ti", 3.97, 1.32, 10.04], ["Ti", 11.6, 1.37, 11.07], ["Ti", 2.04, 12.4, 6.05], ["Ti", 11.13, 7.15, 2.91], ["Ti", 11.31, 4.39, 9.8], ["Ti", 1.58, 5.58, 12.01], ["Ti", 1.98, 0.75, 12.55], ["Ti", 1.29, 10.52, 9.04], ["Ti", 1.76, 4.24, 8.83], ["Ti", 2.13, 3.38, 1.06], ["Ti", 11.08, 7.5, 10.7], ["Ti", 10.85, 9.04, 6.0], ["Ti", 12.24, 11.42, 1.92], ["Ti", 9.41, 0.56, 6.93], ["Ti", 7.62, 5.08, 0.49], ["Ti", 11.93, 6.56, 7.66], ["Ti", 1.74, 8.5, 3.66], ["Ti", 7.52, 11.86, 2.91], ["Ti", 8.29, 3.71, 8.53], ["Ti", 5.42, 3.57, 1.71], ["Ti", 9.39, 7.72, 0.46]]}, "run_times": ["melting and quenching, on the learned potential PET-MAD-XS, 3 runs (141 atoms): 1,042 to 1,059 s each on 4 vCPUs (AMD EPYC).", "relaxations with the learned potential PET-MAD, and not DFT, 4 runs (141 to 210 atoms): 32 to 249 s each on 4 vCPUs (Intel Xeon).", "PBEsol relaxation, in VASP, 8 runs (141 to 210 atoms): 313 to 2,359 s each on 32 vCPUs (AMD EPYC, Intel Xeon).", "r²SCAN single point with optical matrix elements, in VASP, 6 runs (141 to 210 atoms): 890 to 2,865 s each on 32 vCPUs (AMD EPYC).", "PBEsol single point with optical matrix elements, in VASP, 6 runs (141 to 210 atoms): 598 to 2,320 s each on 32 vCPUs (AMD EPYC, Intel Xeon).", "LDA single point with optical matrix elements, in VASP, 6 runs (141 to 210 atoms): 505 to 1,930 s each on 32 vCPUs (AMD EPYC, Intel Xeon)."]}